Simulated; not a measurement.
{"formula": "Rb2LiPa2Se6", "space_group": "C2/m", "property": "magnetic ground state among collinear orders", "method": {"name": "r²SCAN+rVV10", "program": "dft", "known_error": "On compounds of Ce, Yb and the actinides in our tests, it told rightly whether a magnet has a net moment or is an antiferromagnet in 29 of 41, and gave moments to 30 of 43 that have no magnetic order. Its competing phases and elements may have used any of our builds. Put on one zero, their energies agreed within 0.13 meV per atom in nine of ten, but about one magnetic run in fifty ended in another state."}, "notes": ["The moments are spins alone, and a site's is that within a sphere whose radius is about 0.4 of its atom's shortest bond.", "The values with spin–orbit coupling rest on a further run, with no atom moved and the spins started along c. All the others leave it out.", "Few compounds of Pa have been made, so a missing competing phase is likelier than usual.", "A partly filled 5f shell has several states in r²SCAN, and a calculation can end in one that is up to 0.1 eV per atom above the lowest, with another gap and another ranking of the magnetic orders.", "The moments on protactinium are the spins alone, without the orbital moment, which opposes the spin and is usually as large or larger. The real moments on protactinium, and their order, may be quite different, or they may vanish.", "r²SCAN puts the filled 5f levels of protactinium too high and the empty ones too low, so the real gap may be much wider than r²SCAN's.", "The ground state's two gaps alone don't show whether spin–orbit coupling has inverted the bands.", "With spin–orbit coupling a gap in r²SCAN+rVV10 is usually too narrow, unless the bands are inverted, so it needn't be nearer the real one than the gap without."], "caution": "Some of these results are doubtful; see the notes after them.", "structure": {"cell": {"a": 7.21, "b": 12.349, "c": 8.309, "beta": 105.26}, "sites": [["Rb", "4g", 0, 0.1616, 0], ["Li", "2c", 0, 0, 0.5], ["Pa", "4h", 0, 0.337, 0.5], ["Se", "4i", 0.2839, 0, 0.3021], ["Se", "8j", 0.2325, 0.1733, 0.6911]], "relaxed_in": "r²SCAN+rVV10", "starting_structure": "a calculated one from the Alexandria database"}, "values": {"magnetic_order": "ferromagnetic", "kind_of_order_is_decided_in_this_method": false, "net_moment_μB_per_formula_unit": 1.0, "magnetisation_T": 0.033, "site_moments_μB": {"Pa": 0.48}, "with_spin_orbit": {"sizes_of_spin_moments_μB": {"Pa": 0.41}, "net_spin_moment_μB_per_formula_unit": 0.89}, "without_it_on_the_same_k_points": {"sizes_of_spin_moments_μB": {"Pa": 0.48}, "net_spin_moment_μB_per_formula_unit": 1.0}, "list_of_orders": [{"order": "parallel spins", "energy_meV_per_magnetic_atom": 0}, {"order": "spins opposed in none of the Pa–Pa pairs at 4.03 Å, none at 4.20 Å and all at 8.31 Å", "energy_meV_per_magnetic_atom": 0.0}, {"order": "spins opposed in none of the Pa–Pa pairs at 4.03 Å, half at 4.20 Å and all at 8.31 Å", "energy_meV_per_magnetic_atom": 0.5}, {"order": "spins opposed in none of the Pa–Pa pairs at 4.03 Å, half at 4.20 Å and none at 8.31 Å", "energy_meV_per_magnetic_atom": 0.5}, {"order": "spins opposed in all of the Pa–Pa pairs at 4.03 Å, none at 4.20 Å and none at 8.31 Å", "energy_meV_per_magnetic_atom": 15.9}]}, "ground_state": {"method": "r²SCAN+rVV10", "program": "dft", "energy_above_hull_meV_per_atom": 29}, "notes_on_the_results": {"notes": ["By their coarse meshes of k-points, the list's energies can be several meV off.", "The magnetic order is undecided, since the lowest states are too close to rank with confidence. The values are for one of them.", "This is the lowest state found from 13 collinear starts. The list's distances and energies, per Pa, are from rougher runs with fewer k-points, on the structure relaxed from parallel spins. In the rougher runs, an opposed order at +0.7 meV per Pa has a gap in r²SCAN+rVV10 that is 0.08 eV wider than parallel spins'. The list leaves out further states, from +0.7 up. In the list, the state at +15.9 is a metal."]}}